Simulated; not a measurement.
{"formula": "HfRuPtZn", "space_group": "F-43m", "property": "optical response and colour of a metal", "method": {"name": "r²SCAN", "program": "dft", "known_error": "In our tests on 21 metals, its reflectance near 633 nm missed the measured one by 4 percentage points in the median, but by 19 to 28 in copper, TiN and AuAl₂, and in an earlier test by 38 in VN."}, "notes": ["The spectrum is that of independent particles, without local fields or spin–orbit coupling. The free electrons' damping isn't calculated, but taken as 0.1 eV. The transitions between bands are smeared by 0.1 eV, and their lifetimes, which would smooth peaks and dips, are left out.", "A reflectance is a flat surface's at normal incidence, and the colour is that of its mirror reflection in daylight. They and ε are means over polarisations. The film is free-standing and has that mean ε, and the sunlight is AM1.5G. The sphere is far smaller than the wavelength, and a value for a range is a mean over photon energy. The dip is the lowest clear local minimum from 390 to 750 nm, and its place is only rough.", "The lowest plasmon is taken as the first energy at which ε₁ rises through zero with an ε₂ under 2, or under 5 if that zero is sharp. The strongest peak of energy loss can lie far higher. Over 8 eV ε₁ often grazes zero, so the plasmon can be many eV wide, and another zero could have counted. Its energy hasn't been tested against measurement."], "values": {"unscreened_plasma_energy_of_free_electrons_eV": 2.55, "lowest_plasmon_eV": 15.0, "interband_onset_eV": null, "reflectance_percent": {"450 nm": 42, "550 nm": 44, "633 nm": 51, "650 nm": 54}, "permittivity_at_633_nm": {"ε1": -1.2, "ε2": 15}, "dip_in_reflectance": {"wavelength_nm": 480, "reflectance_percent": 41}, "interband_ε2": {"0.5 eV": 56, "0.75 eV": 53, "1 eV": 43, "1.25 eV": 39, "1.5 eV": 31, "2 eV": 14, "3 eV": 16, "5 eV": 14}, "plasmonic_quality_−ε1/ε2_at_633_nm": 0.08, "colour_CIELAB": {"L*": 72, "a*": 4, "b*": 2, "C*": 4}, "sunlight_absorbed_by_an_opaque_piece_percent": 45, "daylight_through_a_10_nm_film_percent": 31, "absorption_of_a_small_sphere_in_water_um2_per_um3": {"400 to 700 nm": 13, "700 to 1350 nm": 4.3}, "mean_interband_ε2_from_800_to_2500_nm": 44}, "structure": {"cell": {"a": 6.282}, "sites": [["Hf", "4a", 0, 0, 0], ["Ru", "4c", 0.25, 0.25, 0.25], ["Pt", "4d", 0.75, 0.75, 0.75], ["Zn", "4b", 0.5, 0.5, 0.5]], "relaxed_in": "r²SCAN", "starting_structure": "a calculated one from the Open Quantum Materials Database"}, "ground_state": {"method": "r²SCAN", "program": "dft", "energy_above_hull_meV_per_atom": 0, "magnetic_order": "none"}, "notes_on_the_results": {"notes": ["The mean ε₁ first rises through zero at 0.26 eV, but with an ε₂ of 80 that is too damped to count as a plasmon. The lowest zero that is sharp, or has little loss, is the plasmon at 15.00 eV.", "Up to 8 eV, the mean ε₂ of the transitions between bands has local peaks of 56 at 0.6 eV and 19 at 3.4 eV. It is already over 1 at 0.3 eV, the lowest energy that is looked at, so no onset is given. A clear window, in which it stays under 1 just above the plasmon, is looked for only where the plasmon lies under 5 eV.", "The absorption of a small sphere of it in water has no strong, clear peak between 0.5 and 5 eV, but rises to 33 μm² per μm³ by 5 eV. The sphere's plasmon needs ε₁ near −3.5 and a small ε₂."]}, "run_times": {"this_property": ["r²SCAN single point with independent-particle optics (4 atoms, 1,024 k-points, 35 empty bands, k·p interpolation between the k-points): 7.5 min on 4 vCPUs (AMD EPYC)."]}}